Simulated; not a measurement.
{"formula": "CuMg2Co3O8", "space_group": "R3m", "property": "relaxed structure and formation energy", "method": {"name": "r²SCAN+U (U = 2.3 eV on Co)", "program": "dft", "known_error": "On oxides and halides with a U in our tests, it missed measured formation enthalpies by 0.03 eV per atom and volumes by 1% on average. Its competing phases and elements may have used any of our builds. Put on one zero, their energies agreed within 0.13 meV per atom in nine of ten, but about one magnetic run in fifty ended in another state."}, "notes": ["A learned potential took the relaxation's first steps, and DFT finished it. No distortion of lower symmetry was looked for, except any that an order of spins or orbitals brings, so the crystal may be unstable against one.", "The hull is built from a list of measured and predicted phases of these elements, in the same method. Most of those were relaxed by a learned potential and then loosely by DFT, which in a few left the potential's cell as it was.", "The energies of the metals with a U, and of O₂, F₂ and Cl₂, each have a shift that is fitted to measured formation enthalpies.", "A label such as Mg1 counts that element's sites, in the structure's order.", "The formation energy is relative to fcc Cu, hcp Mg, Co's fitted energy and O₂'s fitted energy.", "Our list of phases has no other structure of this formula, so none was compared.", "r²SCAN binds monovalent Cu in oxides too weakly against divalent Cu and the metal, by about 0.1 eV for each Cu atom in our test against measurement. So it makes Cu₂O unstable against CuO and Cu, though the real one is stable.", "r²SCAN+U can choose the wrong magnetic order, or give one to a crystal that really has none."], "caution": "Some of these results are doubtful; see the notes after them.", "structure": {"cell": {"a": 5.697, "c": 14.33}, "sites": [["Cu", "3a", 0, 0, 0], ["Mg", "3a", 0, 0, 0.2413], ["Mg", "3a", 0, 0, 0.6162], ["Co", "9b", 0.166, 0.834, 0.4524], ["O", "3a", 0, 0, 0.3813], ["O", "3a", 0, 0, 0.8568], ["O", "9b", 0.1536, 0.8464, 0.7123], ["O", "9b", 0.1808, 0.8192, 0.1911]], "relaxed_in": "r²SCAN+U (U = 2.3 eV on Co)", "before_relaxation": {"source": "a calculated one from the Alexandria database", "space_group": "R3m", "cell": {"a": 5.769, "c": 14.447}, "sites": [["Cu", "3a", 0, 0, 0], ["Mg", "3a", 0, 0, 0.2393], ["Mg", "3a", 0, 0, 0.6156], ["Co", "9b", 0.1666, 0.8334, 0.4512], ["O", "3a", 0, 0, 0.3799], ["O", "3a", 0, 0, 0.8556], ["O", "9b", 0.152, 0.848, 0.7124], ["O", "9b", 0.1814, 0.8186, 0.1896]]}}, "values": {"formation_energy_eV_per_atom": -1.62, "energy_above_hull_meV_per_atom": 58, "band_gap_eV": 0.35, "gap_is_direct": false, "least_direct_gap_eV": 0.52, "density_g_per_cm3": 5.16, "volume_Å3_per_atom": 9.59, "magnetic_order": "ferromagnetic", "kind_of_order_is_decided_in_this_method": true, "net_moment_μB_per_formula_unit": 2.0, "dimensions_of_bonding": 3, "is_polar": true, "nearest_neighbours_Å": {"Co–O": 1.88, "Cu–O": 1.89, "Mg–O": 1.92}, "neighbours": {"Cu": "4 O (3 at 1.89 and 1 at 2.05 Å) [CuO₄ tetrahedron]", "Mg1": "4 O (3 at 1.92 and 1 at 2.01 Å) [MgO₄ tetrahedron]", "Mg2": "6 O (3 at 2.00 and 3 at 2.05 Å) [MgO₆ octahedron, angles 80 to 99°]", "Co": "6 O at 1.88 to 1.94 Å [CoO₆ octahedron, angles 84 to 96°]", "O1": "3 Co at 1.93 Å and 1 Mg at 2.01 Å", "O2": "3 Co at 1.94 Å and 1 Cu at 2.05 Å", "O3": "1 Cu at 1.89 Å, 2 Co at 1.90 Å and 1 Mg at 2.05 Å", "O4": "2 Co at 1.88 Å and 2 Mg at 1.92 and 2.00 Å"}, "shortest_distances_of_other_pairs_Å": {"Co–Co": 2.84, "Mg–Co": 2.86, "Cu–Co": 3.32, "Mg–Mg": 3.34, "Cu–Mg": 3.37}, "lowest_mixture_of_other_formulas": [{"formula": "MgCo2O4", "space_group": "Fd-3m", "share_of_atoms": 0.727, "formation_energy_eV_per_atom": -1.78, "structure_is_from": "the Materials Project"}, {"formula": "Cu3O4", "space_group": "P2_1/c", "share_of_atoms": 0.167, "formation_energy_eV_per_atom": -0.753, "structure_is_by_analogy": true}, {"formula": "Mg6CoO8", "space_group": "Fm-3m", "share_of_atoms": 0.097, "formation_energy_eV_per_atom": -2.65, "structure_is_by_analogy": true}, {"formula": "O2", "share_of_atoms": 0.009}], "energy_above_that_mixture_meV_per_atom": 58}, "notes_on_the_results": {"notes": ["One compound that might be among its lowest competing phases, Cu₅Co₁₉O₃₂ (structure by analogy, space group R3m, with 56 atoms in its primitive cell), went uncalculated, so the energy above the hull may be too low.", "Through its 4 O, Cu shares corners with 3 Mg and 9 Co. Through its 4 O, Mg1 shares corners with 3 Mg (Mg–O–Mg 117°) and 9 Co. Through its 6 O, Mg2 shares edges with 6 Co, and corners with 3 Cu and 3 Mg (Mg–O–Mg 117°). Through its 6 O, Co shares edges with 2 Mg and 4 Co, and corners with 3 Cu and 3 Mg.", "Occupations of the d shells' natural orbitals, out of 1 for each spin, with U = 2.3 eV on Co: Co, majority 1.00, 0.99 × 2, 0.36, 0.34 and minority 0.99 × 2, 0.87, 0.37, 0.33.", "The band gap is indirect, from a point near k = (0.08, 0.02, 1.5) to the zone-boundary point k = (0.5, 0, 0.5). Both edges of the gap belong to the minority spin. The least direct gap within one spin lies at a point near k = (0.09, 0.09, 1.5). Here k is in the reciprocal axes of the conventional cell.", "The crystal has moments on Cu, which has no U, and in our tests on such compounds the gap in r²SCAN+U was typically a third of HSE06's."]}, "run_times": {"relaxation_and_ground_state": ["The learned potential PET-OMat, first guess at the structure, which DFT may not use (14 atoms): 15 s on 4 vCPUs (AMD EPYC).", "r²SCAN+U single point, 2 runs (14 atoms, spin-polarised): 39 s (4×4×4 k-mesh) and 3.0 min (6×6×6 k-mesh, light settings) on 4 vCPUs (AMD EPYC).", "r²SCAN+U single point (28 atoms, 108 k-points, spin-polarised, light settings): 6.9 min on 32 vCPUs (AMD EPYC).", "r²SCAN+U search for the lowest filling of the orbitals, 2 runs (14 atoms, 16 k-points, spin-polarised, light settings): 90 s to 2.4 min each on 4 vCPUs (AMD EPYC).", "r²SCAN+U single point, 18 runs: from 10 s (14 atoms, 5×5×5 k-mesh, light settings) to 4.5 min (14 atoms, 6×6×6 k-mesh, spin-polarised, light settings) on 4 vCPUs (AMD EPYC), summing to 13 min.", "r²SCAN+U single point, 9 runs (spin-polarised): from 21 s (14 atoms, 400 k-points) to 94 s (28 atoms, 200 k-points) on 16 vCPUs (AMD EPYC), summing to 6.9 min.", "r²SCAN+U relaxation, 2 runs (spin-polarised): 13 s (14 atoms, 5×5×5 k-mesh, 5 steps) and 38 s (28 atoms, 72 k-points, 4 steps) on 16 vCPUs (AMD EPYC).", "r²SCAN+U single point with band energies, 3 runs (14 atoms, 400 k-points, spin-polarised): from 16 s (bands at 11 k-points) to 24 s (bands at 112 k-points) on 16 vCPUs (AMD EPYC), summing to 60 s.", "Together these used 7.4 vCPU-hours."]}}